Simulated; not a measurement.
{"formula": "Ba5In4Bi5", "space_group": "P4nc", "property": "core-level shift in X-ray photoemission", "of": {"line": "Ba 3d", "reference": "barium, in space group 229"}, "method": {"name": "r²SCAN without spin–orbit coupling, with a core electron lifted to the Fermi level on one atom in a supercell of 56 atoms, and the valence electrons relaxed (ΔSCF). Our own script subtracts the reference crystal's result", "program": "VASP 6.6.1", "known_error": "In our tests on 43 lines of metals it missed the measured shifts by 0.3 eV on average, and Pd's and Pt's in intermetallics were about 0.6 too high."}, "notes": ["The sites of Ba are numbered as the structure lists them, and a value without a site is the mean over its atoms.", "A positive shift is a higher binding energy than the reference's. The initial-state part is from the level's depth in the ground state, and the screening part is positive where the hole is screened less well than in the reference. Satellites, vibrations and surfaces are left out.", "The level's depth is from the crystal's own cell, and the screening part from two runs of the supercell with the same settings, with the hole and without. There the hole's atom is a species of its own, and the others may have softer PAW files.", "The reference was calculated at its measured structure."], "structure": {"cell": {"a": 10.633, "c": 9.002}, "sites": [["Ba", "2a", 0, 0, 0], ["Ba", "8c", 0.1049, 0.3115, 0.3223], ["In", "8c", 0.0732, 0.8169, 0.6659], ["Bi", "2a", 0, 0, 0.3852], ["Bi", "8c", 0.1108, 0.6906, 0.005]], "relaxed_in": "r²SCAN+rVV10", "starting_structure": "a calculated one from the Materials Project"}, "values": {"binding_energy_from_the_fermi_level_eV": 779.85, "binding_energy_shift_eV": -0.65, "initial_state_part_eV": -1.11, "screening_part_eV": 0.46, "binding_energy_from_the_fermi_level_by_site_eV": {"Ba1": 779.48, "Ba2": 779.94}, "binding_energy_shift_by_site_eV": {"Ba1": -1.02, "Ba2": -0.56}, "initial_state_part_by_site_eV": {"Ba1": -1.43, "Ba2": -1.03}, "screening_part_by_site_eV": {"Ba1": 0.41, "Ba2": 0.47}, "counted_from": "the Fermi level", "reference_counted_from": "the Fermi level"}, "ground_state": {"method": "r²SCAN+rVV10", "program": "our DFT code", "energy_above_hull_meV_per_atom": 9, "magnetic_order": "none"}, "notes_on_the_results": {"notes": ["The remaining notes are on the crystal's structure and ground state.", "Spin–orbit coupling takes the ground state's density of states at the Fermi level from 0.61 to 0.46 per eV per atom."]}, "run_times": {"this_property": ["VASP, r²SCAN ground state with its core levels, 2 runs: 29 s (1 atom, 15×15×15 k-mesh) and 17 min (28 atoms, 96 k-points) on 16 vCPUs.", "VASP, r²SCAN ΔSCF core-level binding energy from a ground state and a core-hole run, 3 runs: from 5.8 min (27 atoms, 3×3×3 k-mesh) to 26 min (56 atoms, 16 k-points) on 16 vCPUs, summing to 43 min.", "Together these used 16 vCPU-hours.", "Its runs, timed or not, include those on its reference."]}}